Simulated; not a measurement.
{"formula": "K3Ta2AsSe11", "space_group": "Cc", "property": "an insulator's quasiparticle gap, with spin–orbit coupling", "method": {"name": "G₀W₀ with spin–orbit coupling, starting from the crystal as relaxed in r²SCAN+rVV10", "program": "dft", "run_in": "G₀W₀ with spin–orbit coupling", "as_run": ["G₀W₀ from r²SCAN, by the DFT code, on the structure that r²SCAN+rVV10 relaxed in the DFT code, with the screening's full dependence on frequency and without phonons. Each band edge is then moved as spin–orbit coupling moves it in r²SCAN."], "by_quantity": ["band gap, least direct gap: G₀W₀ from r²SCAN, plus r²SCAN's shift by spin–orbit coupling"], "in_general": "One step of many-body perturbation theory corrects the band edges, usually r²SCAN's. With elements beyond Ni, each then moves as spin–orbit coupling moves it in r²SCAN. Excitons and phonons are left out. On 23 heavy-atom crystals it missed measured gaps by 0.2 eV on average and 0.9 at worst, mostly too wide. Beyond those, CsF's was 0.8 too narrow. Copper's filled d levels make gaps about 1 eV too narrow, probably partly because our basis is incomplete. The DFT code calculates the quasiparticle levels, and r²SCAN's with and without the coupling. Our own scripts extrapolate the first in plane waves and k-points, interpolate them onto the crystal's denser bands, and add the coupling's effect.", "caveats": ["No parameter was fitted to measurement, but r²SCAN is G₀W₀'s usual start here because it came nearest to measured gaps in tests, which may have included this crystal."]}, "notes": ["G₀W₀ from r²SCAN, by the DFT code, on the structure that r²SCAN+rVV10 relaxed in the DFT code, with the screening's full dependence on frequency and without phonons. Each band edge is then moved as spin–orbit coupling moves it in r²SCAN."], "values": {"band_gap_by_G₀W₀_plus_r²SCAN's_shift_by_spin–orbit_coupling_in_eV": 2.29, "least_direct_gap_by_G₀W₀_plus_r²SCAN's_shift_by_spin–orbit_coupling_in_eV": 2.33, "excess_of_the_least_direct_gap_over_the_band_gap_by_G₀W₀_plus_r²SCAN's_shift_by_spin–orbit_coupling_in_eV": 0.05}, "structure": {"cell": {"a": 14.902, "b": 12.882, "c": 9.946, "beta": 100.61}, "sites": [["K", "4a", 0, 0.0674, 0], ["K", "4a", 0.1174, 0.417, 0.7547], ["K", "4a", 0.2431, 0.0751, 0.6626], ["Ta", "4a", 0.1988, 0.2286, 0.2728], ["Ta", "4a", 0.3832, 0.2921, 0.0878], ["As", "4a", 0.4604, 0.1495, 0.8173], ["Se", "4a", 0.0372, 0.1703, 0.6742], ["Se", "4a", 0.087, 0.3117, 0.0724], ["Se", "4a", 0.1174, 0.3497, 0.4268], ["Se", "4a", 0.1271, 0.076, 0.3299], ["Se", "4a", 0.2031, 0.2019, 0.0127], ["Se", "4a", 0.2986, 0.4656, 0.0264], ["Se", "4a", 0.3078, 0.4062, 0.2521], ["Se", "4a", 0.332, 0.248, 0.4838], ["Se", "4a", 0.3683, 0.1554, 0.2945], ["Se", "4a", 0.3915, 0.3159, 0.8284], ["Se", "4a", 0.395, 0.0922, 0.0123]], "relaxed_in": "r²SCAN+rVV10", "starting_structure": "a measured one from the Crystallography Open Database"}, "notes_on_the_results": {"notes": ["Band gap in G₀W₀, with spin–orbit coupling: 2.29 eV, indirect, from a point near k = (0.42, 0, 0.37) to a point near k = (0.84, 0, −0.58). At their nearest, the two edges' k-points lie 0.19 Å⁻¹ apart. The least direct gap is 2.33 eV, at a point near k = (0.7, 0.05, 0.39). Other k-points, in another valley or along a flat band, lie so near an edge in energy that whether the gap is direct is too close to tell. Taken at face value, the valence band is 0.01 eV lower at a point near k = (0, 0.65, 0) than at a point near k = (0.42, 0, 0.37). Here k is in the reciprocal axes of the conventional cell. Without the coupling the band gap is 2.33 eV. The steps and the error that follow are of that gap.", "In r²SCAN without rVV10, G₀W₀'s two edge states lie 1.47 eV apart. With bare exact exchange in place of r²SCAN's exchange and correlation they would lie 7.2 eV apart, so screening takes back 4.9 eV. The quasiparticles' weights Z are 0.75 at the top and 0.76 at the bottom.", "Convergence: 8 k-points, with the screening and the empty bands cut off at 100 eV, give an unconverged 2.30 eV. Extrapolating the mesh, from 2 and 8 points, changes that by +0.01 eV. Extrapolating the basis, by runs with harder PAW files and cutoffs of up to 260 eV on a coarser mesh, and by a remainder that is fitted to higher cutoffs in small cells, changes it by +0.03 eV. The numerical error is about ±0.05 eV, mostly from the basis."], "on_the_method": {"caveats": ["The numerical error is about ±0.05 eV, mostly from the basis."], "uncertainty_of_the_calculation": {"band gap": "0.05 eV"}}}, "run_times": {"this_calculation": ["G₀W₀@r²SCAN quasiparticle energies with their ground state, 3 runs (34 atoms): from 29 s (1 k-point, 2,375 bands, 100 eV screening cutoff) to 41 s (1 k-point, 2,564 bands, 105 eV screening cutoff) on 16 vCPUs, summing to 1.9 min.", "G₀W₀@r²SCAN quasiparticle energies with their ground state, 3 runs (34 atoms): from 85 s (2×2×2 k-mesh, 2,375 bands, 100 eV screening cutoff) to 3.0 min (1 k-point, 9,204 bands, 260 eV screening cutoff) on 60 vCPUs (AMD EPYC), summing to 6.3 min.", "r²SCAN single point (34 atoms, 12 k-points): 39 s on 4 vCPUs (Intel Xeon).", "r²SCAN single point (34 atoms, 45 k-points): 57 s on 16 vCPUs (Intel Xeon).", "r²SCAN single point with band energies, 4 runs (34 atoms, 12 k-points): from 24 s (bands at 4 k-points) to 2.4 min (bands at 67 k-points) on 16 vCPUs, summing to 5.5 min.", "r²SCAN+SOC single point with band energies (34 atoms, 12 k-points, with a search for the band edges over many further k-points): 3.3 min on 16 vCPUs (Intel Xeon).", "r²SCAN+rVV10 single point with band energies (34 atoms, 12 k-points, bands at 4 k-points): 23 s on 16 vCPUs (Intel Xeon).", "Together these used 9.5 vCPU-hours."]}}